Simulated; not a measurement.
{"formula": "ErPO4", "space_group": "I4_1/amd", "property": "relaxed structure and ground state", "method": {"name": "r²SCAN+rVV10", "program": "our DFT code", "in_general": "The crystal is relaxed with density functional theory in our DFT code, a plane-wave PAW code, using r²SCAN+rVV10, with spin. That is r²SCAN, a meta-GGA functional, with the nonlocal rVV10 term for dispersion forces. DFT starts from a learned potential's guess (PET-MAD or PET-OMat) where that lies near the starting structure, and from the starting structure too where the guess goes far. A few collinear magnetic orders are tried wherever a moment survives, and the relaxation keeps the starting symmetry unless such an order lowers it. All this is at 0 K, for perfectly ordered crystals, without zero-point energy, spin–orbit coupling or a Hubbard U.", "caveats": ["Holding 4f in the core leaves false steps in formation energy. Beyond La's own error against measurement, our sesquioxides in plain r²SCAN are bound too weakly by 0.4 eV for each Pr, 0.25 for Nd and 0.1 for Sm, and too strongly by up to 0.1 for Tb to Er and 0.2 for Tm.", "The steps are smaller in alloys. The energy above competing phases mostly cancels these steps. A frozen 4f shell overstates the lanthanides' contraction. In our r²SCAN tests against measured cells, insulators' volumes were typically 2% too large with Pr or Nd and 1 to 2% too small with Dy to Tm, against 0.5% too large with Y, La or Lu.", "Our PAW files hold the 4f electrons of Er in the core, as those of a trivalent ion, so its 4f moments and levels are left out unless a method treats that shell by name."]}, "notes": ["Er is calculated as trivalent, with its 4f electrons held in the core, so their moment and levels are left out. Its PAW file is pslibrary's, regenerated by Quantum ESPRESSO 7.5's atomic code with an added f projector that was set by agreement with VASP.", "Holding 4f in the core leaves false steps in formation energy. Beyond La's own error against measurement, our sesquioxides in plain r²SCAN are bound too weakly by 0.4 eV for each Pr, 0.25 for Nd and 0.1 for Sm, and too strongly by up to 0.1 for Tb to Er and 0.2 for Tm. Gd's and Lu's, with 4f in the valence, are 0.15 and 0.2 too weak on that scale. The steps are smaller in alloys. The energy above competing phases mostly cancels these steps. A frozen 4f shell overstates the lanthanides' contraction. In our r²SCAN tests against measured cells, insulators' volumes were typically 2% too large with Pr or Nd and 1 to 2% too small with Dy to Tm, against 0.5% too large with Y, La or Lu."], "values": {"volume_Å3_per_atom": 11.51, "density_g_per_cm3": 6.3, "band_gap_eV": 6.94, "least_direct_gap_eV": 6.94, "magnetic_order_without_4f_moments": "none"}, "structure": {"origin_choice": 2, "cell": {"a": 6.807, "c": 5.964}, "sites": [["Er", "4a", 0, 0.75, 0.125], ["P", "4b", 0, 0.25, 0.375], ["O", "16h", 0, 0.0734, 0.2137]], "relaxed_in": "r²SCAN+rVV10", "starting_structure": "a measured one from the Crystallography Open Database", "before_relaxation": {"space_group": "I4_1/amd", "origin_choice": 2, "cell": {"a": 6.851, "c": 5.997}, "sites": [["Er", "4a", 0, 0.75, 0.125], ["P", "4b", 0, 0.25, 0.375], ["O", "16h", 0, 0.0743, 0.216]]}}, "measured": ["Measured at an unlisted temperature: a = 6.851 Å and c = 5.997 Å (Ni et al., American Mineralogist 80, 21, 1995; COD 9001658). The relaxed volume is 1.8% smaller. In the measured cell, the relaxed fractional coordinates put every atom within 0.02 Å of its measured place."], "notes_on_the_results": {"notes": ["Relaxed ErPO₄: space group I4_1/amd, 12 atoms in the primitive cell, 11.51 Å³ per atom, 6.30 g/cm³", "Neighbours: Er has 8 O (4 at 2.26 and 4 at 2.35 Å) [distorted ErO₈ triangular dodecahedron]. P has 4 O at 1.54 Å. O has 1 P at 1.54 Å and 2 Er at 2.26 and 2.35 Å. The shortest Er–Er distance is 3.72 Å.", "Formation energy: −3.396 eV per atom, from hcp Er (space group P6_3/mmc; taken without spin, though weak 5d moments would lower it by about 20 meV per atom), black P (space group Cmce; measured enthalpies usually start from red P or else from white P, which lies higher) and O₂ molecules.", "Magnetism: no moments survive from a start with parallel spins. Er's 4f moment is left out, since its 4f electrons are held in the core.", "Band gap (r²SCAN+rVV10): 6.94 eV, direct, at Γ."]}, "run_times": {"this_calculation": ["Our DFT code, r²SCAN+rVV10 single point, 2 runs (12 atoms): 9 s (256 k-points) and 11 s (4×4×4 k-mesh, spin-polarised) on 4 vCPUs (Intel Xeon).", "Our DFT code, r²SCAN+rVV10 relaxation (12 atoms, 4×4×4 k-mesh, 5 steps): 14 s on 4 vCPUs (Intel Xeon).", "Our DFT code, r²SCAN+rVV10 single point with band energies, 2 runs (12 atoms, 4×4×4 k-mesh): 7 s (bands at 3 k-points) and 9 s (bands at 50 k-points) on 4 vCPUs (Intel Xeon).", "Together these used 3.3 vCPU-minutes."]}}